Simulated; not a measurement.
{"formula": "Ba3Au4Al4", "space_group": "Cmcm", "property": "electric field gradients and quadrupole couplings", "method": {"name": "r²SCAN", "program": "dft", "known_error": "These runs use's own PAW data, which differ from the ground state's."}, "notes": ["The gradients are for atoms at rest. Vzz is the tensor's principal value of largest size. A coupling is the size of eQVzz/h, for the isotope's tabulated quadrupole moment Q (Stone, IAEA, INDC(NDS)-0833, 2021). A site's number counts its element's sites in the structure's order.", "Spin–orbit coupling is left out, which can move the gradients at and beside Au. In our tests it moved some heavy elements' by next to nothing, and Bi's in Bi₂Se₃ by over half."], "caution": "Some of these results are doubtful; see the notes after them.", "structure": {"cell": {"a": 10.886, "b": 8.33, "c": 12.367}, "sites": [["Ba", "4c", 0, 0.0202, 0.25], ["Ba", "8e", 0.2166, 0, 0], ["Au", "8f", 0, 0.326, 0.0737], ["Au", "8g", 0.1921, 0.6938, 0.25], ["Al", "8f", 0, 0.3638, 0.6293], ["Al", "8g", 0.1341, 0.3905, 0.25]], "relaxed_in": "r²SCAN", "starting_structure": "a guess, made by putting other elements into another crystal's structure, and relaxing or resizing it with learned potentials"}, "values": {"sites": {"Ba1": {"Vzz_1e21_V_per_m2": -18.9, "asymmetry": 0.98, "isotope": "137Ba", "quadrupole_coupling_size_MHz": 108, "highest_NQR_line_MHz": 62.0}, "Ba2": {"Vzz_1e21_V_per_m2": 2.36, "asymmetry": 0.83, "isotope": "137Ba", "quadrupole_coupling_size_MHz": 13.5, "highest_NQR_line_MHz": 7.47}, "Au1": {"Vzz_1e21_V_per_m2": -22.5, "asymmetry": 0.73, "Vzz_axis": "at 26° to its shortest bond (to Al)", "isotope": "197Au", "quadrupole_coupling_size_MHz": 298, "highest_NQR_line_MHz": 162}, "Au2": {"Vzz_1e21_V_per_m2": -23.3, "asymmetry": 0.27, "Vzz_axis": "towards a neighbouring Al", "isotope": "197Au", "quadrupole_coupling_size_MHz": 308, "highest_NQR_line_MHz": 156}, "Al1": {"Vzz_1e21_V_per_m2": 1.27, "asymmetry": 0.94, "isotope": "27Al", "quadrupole_coupling_size_MHz": 4.51, "highest_NQR_line_MHz": 1.2}, "Al2": {"Vzz_1e21_V_per_m2": -1.3, "asymmetry": 0.41, "isotope": "27Al", "quadrupole_coupling_size_MHz": 4.6, "highest_NQR_line_MHz": 1.34}}}, "ground_state": {"method": "r²SCAN", "program": "dft", "energy_above_hull_meV_per_atom": 8, "magnetic_order": "none"}, "notes_on_the_results": {"notes": ["By Löwdin's projections in the DFT code, Au1's d orbitals hold 9.60 electrons, and dxy + dx²−y² − (dxz + dyz)/2 − dz² is +0.07, with z along the axis of Vzz; Au2's d orbitals hold 9.59 electrons, and dxy + dx²−y² − (dxz + dyz)/2 − dz² is +0.08, with z along the axis of Vzz. These counts move charge from anions to cations, so they compare only between sites with like neighbours, and to about 0.03 electron. A positive imbalance makes Vzz more positive, but uneven p orbitals, which aren't counted, often outweigh it.", "The gradient at Au1 and Au2 is less sure than the known error says. Those of linear gold(I) were 11 to 38% too small, and those of square-planar gold(III) up to 1.9 mm/s off, most of all where the measured one is near zero.", "At Ba1, Ba2, Al1 and Al2, a coarser mesh of k-points may change the gradient by up to a quarter, or by 0.04 × 10²¹ V/m² where it is small.", "Where the asymmetry is near 1, Vzz's sign and axis say little."]}, "run_times": {"this_property": ["r²SCAN single point with electric field gradients (22 atoms, 400 k-points): 3.9 min on 4 vCPUs (Intel Xeon).", "r²SCAN single point with electric field gradients on a coarser k-mesh as a check (22 atoms, 180 k-points): 3.5 min on 4 vCPUs (Intel Xeon).", "r²SCAN single point (22 atoms, 180 k-points): 53 s on 16 vCPUs (Intel Xeon).", "Together these used 44 vCPU-minutes."]}}